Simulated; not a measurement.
{"formula": "AcScZn2Al2", "space_group": "P-3m1", "property": "Bader charges", "method": {"name": "r²SCAN, with Bader's analysis of the density", "program": "our DFT code", "known_error": "In our tests on over 100 crystals, our DFT code's and VASP's mean charges of an element differed by 0.01 e in the median, and by about 0.3 e at most, in perchlorates, where our DFT code's match a calculation with all the electrons."}, "notes": ["A Bader charge is not an oxidation state: in a salt it's usually smaller, and in an alloy it also counts how the atoms share the space.", "Our own script averages the atoms' charges, and gives any maximum of the density on a bond between two like atoms of a non-metal or metalloid to those atoms.", "Electrons between the atoms, as in an electride, count as an atom's unless the density has a maximum there.", "The values leave out spin–orbit coupling."], "caution": "The crystal's structure or ground state is in some doubt; see the notes after the results.", "values": {"mean_charges_e": {"Ac": 1.44, "Sc": 1.44, "Zn": -1.48, "Al": 0.04}, "mean_basin_volumes_Å3": {"Ac": 29.6, "Sc": 12.1, "Zn": 25.1, "Al": 19.7}}, "structure": {"cell": {"a": 4.434, "c": 7.707}, "sites": [["Ac", "1a", 0, 0, 0], ["Sc", "1b", 0, 0, 0.5], ["Zn", "2d", "1/3", "2/3", 0.3161], ["Al", "2d", "1/3", "2/3", 0.6977]], "relaxed_in": "r²SCAN", "starting_structure": "a calculated one from the Alexandria database"}, "ground_state": {"method": "r²SCAN", "program": "our DFT code", "energy_above_hull_meV_per_atom": 0, "magnetic_order": "ferromagnetic", "kind_of_order_is_decided_in_this_method": false}, "notes_on_the_results": {"notes": ["The remaining notes are on the crystal's structure and ground state.", "The magnetic order is undecided, since the lowest states are too close to rank with confidence. DFT often gives a metal weak moments that the real one lacks, so this one's may not be real."]}, "run_times": {"this_property": ["Our DFT code, r²SCAN single point with Bader charges (6 atoms, 847 k-points, spin-polarised): 51 s on 4 vCPUs (AMD EPYC)."]}}